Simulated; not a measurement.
{"formula": "HgZnS2", "space_group": "Cm", "property": "point defect", "of": {"defect": "interstitial Hg"}, "method": {"name": "HSE06 supercell at one k-point, with the atoms held where r²SCAN left them after a search in PBEsol, and corrected for its size", "program": "VASP 6.6.1, with our DFT code for the band gap and the permittivities, and pydefect 0.10.1 for the correction"}, "notes": ["Charges from +2 to 0 were calculated, in a supercell of 48 atoms whose images lie 10.6 Å apart. There, at one mean-value k-point, away from Γ, VASP relaxed seven defect structures with PBEsol, and then, with r²SCAN, the best at each charge that the defect held. A relaxation stops, often at its first step in the second functional, once it is predicted to gain under 4 meV more in the first or 8 meV in the second, and that gain is counted. One that runs out of steps may have up to 50 meV left. The size correction (after Kumagai and Oba) uses a static permittivity of 12.5 to 16.0 by axis.", "Only its likeliest places were calculated, so a lower one may have been missed. Only the nearest neighbours are listed, so longer bonds may be left out.", "A shallow level's depth isn't the hybrid's own, since the model takes its mass and permittivity from the study in r²SCAN."], "caution": "Some of these results are doubtful; see the notes after them.", "values": {"host_band_gap_eV": 1.52, "stable_charges": [2, 1, 0], "further_charges_may_be_stable": true, "transition_levels": [{"charges": "+2/+1", "above_valence_band_eV": 1.49, "below_conduction_band_eV": 0.04, "kind": "shallow donor"}, {"charges": "+1/0", "above_valence_band_eV": 1.52, "below_conduction_band_eV": 0.0, "kind": "shallow donor"}]}, "structure": {"cell": {"a": 13.21, "b": 3.96, "c": 6.98, "beta": 99.4}, "sites": [["Hg", "2a", 0, 0, 0], ["Hg", "2a", 0.2428, 0, 0.7271], ["Zn", "2a", 0.4916, 0, 0.4785], ["Zn", "2a", 0.7483, 0, 0.2392], ["S", "2a", 0.1968, 0, 0.0686], ["S", "2a", 0.4386, 0, 0.7799], ["S", "2a", 0.6703, 0, 0.5165], ["S", "2a", 0.9279, 0, 0.317]], "relaxed_in": "r²SCAN", "starting_structure": "a calculated one from the Alexandria database"}, "ground_state": {"method": "r²SCAN", "program": "our DFT code", "energy_above_hull_meV_per_atom": 29, "magnetic_order": "none"}, "notes_on_the_results": {"notes": ["VASP then ran HSE06 on two of the defect's structures and on the perfect cell, with the atoms held. Those are the states that were stable in r²SCAN or might become so, and the hybrid hasn't tested any other charge. The valence-band top is the perfect cell's highest level, moved by r²SCAN's step from its k-point to the true top, and the gap of 1.5 eV is HSE06's by our DFT code. These values leave out spin–orbit coupling, which hardly changes the ground state's gap.", "As the Fermi level rises through the gap, the defect's charge goes from +2 to +1, then 0. (+2/+1) is shallow: no deeper state of its electron was found, and a hydrogen-like model with a calculated band mass of 0.13 free-electron masses binds it by roughly 0.035 eV. (+1/0) is shallow: no deeper state of its electron was found, and a hydrogen-like model with a calculated band mass of 0.13 free-electron masses binds it by under 0.01 eV. No negative state was found to be stable in the gap.", "Counting from the valence-band top, the study from r²SCAN's energies, in the same gap, has (+2/+1) shallow, about 0.035 eV from the conduction-band bottom by a hydrogen-like model; (+1/0) shallow, under 0.01 eV from the conduction-band bottom by a hydrogen-like model.", "At a charge of +2, it has 2 S at 2.33 Å, and one Hg atom has moved 1.3 Å away from it.", "In HSE06 some of the charge is in a band at a charge of +1, so that state is left out.", "No run was made at a negative charge, since the search stops where PBEsol shows no level of the defect's own for more electrons, so such a state isn't ruled out.", "These further numbers aren't settled. A state at a charge of +1 isn't counted, since some of the charge is in a band. If it is counted, then by HSE06's own states, at +2 and +1, (+2/+1) lies 0.60 eV inside the conduction band. The energy of so spread an electron depends on the cell. At its one k-point, the perfect crystal's lowest empty level lies 0.97 eV above the conduction-band bottom, and the electron gains up to 0.12 eV by exchange with itself.", "The remaining notes are on the crystal's structure and ground state.", "Without spin–orbit coupling, a narrow gap in r²SCAN of a compound of Sb, Te, Hg or Tl can be too wide as well as too narrow."], "on_the_method": {"known_error": "This sort of defect wasn't checked systematically, but donors' levels deeper than 0.1 eV were 0.3 eV from measured ones on average, and anion vacancies' 0.5 eV."}}, "run_times": {"this_property": ["Our DFT code, r²SCAN single point (8 atoms, 60 k-points): 12 s on 4 vCPUs (Intel Xeon).", "Our DFT code, HSE06 single point (8 atoms, 80 k-points): 56 s on 16 vCPUs (Intel Xeon).", "Our DFT code, r²SCAN single point with band energies (8 atoms, 135 k-points, bands at 4 k-points): 21 s on 4 vCPUs (Intel Xeon).", "Our DFT code, r²SCAN DFPT Γ-point phonons, permittivity and Born charges with their ground state (8 atoms, 128 k-points, further k-points of its own for the field's response): 67 s on 16 vCPUs (AMD EPYC).", "pydefect, finite-size charge corrections, 13 runs: 2 to 4 s each on 4 vCPUs, summing to 33 s.", "Its runs, timed or not, include those on the perfect crystal, and the semilocal search for the defect's structures."]}}